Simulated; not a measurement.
{"formula": "Pt3Cu4", "space_group": "R-3", "property": "Bader charges", "method": {"name": "r²SCAN, with Bader's analysis of the density", "program": "our DFT code", "known_error": "In our tests on over 100 crystals, our DFT code's and VASP's mean charges of an element differed by 0.01 e in the median, and by about 0.3 e at most, in perchlorates, where our DFT code's match a calculation with all the electrons."}, "notes": ["Sites are numbered by element in the order of the structure's list, and are given only where an element's atoms differ by 0.05 e or more.", "A Bader charge is not an oxidation state: in a salt it's usually smaller, and in an alloy it also counts how the atoms share the space.", "Our own script averages the atoms' charges, and gives any maximum of the density on a bond between two like atoms of a non-metal or metalloid to those atoms.", "Electrons between the atoms, as in an electride, count as an atom's unless the density has a maximum there.", "The values leave out spin–orbit coupling."], "values": {"mean_charges_e": {"Pt": -0.45, "Cu": 0.34}, "charges_of_unlike_sites_e": {"Cu1": 0.34, "Cu2": 0.21, "Cu3": 0.36}, "mean_basin_volumes_Å3": {"Pt": 17.1, "Cu": 10.2}}, "structure": {"cell": {"a": 11.113, "c": 5.158}, "sites": [["Pt", "18f", 0.0475, 0.2392, 0.1585], ["Cu", "3a", 0, 0, 0], ["Cu", "3b", 0, 0, 0.5], ["Cu", "18f", 0.0452, 0.2304, 0.6576]], "relaxed_in": "r²SCAN", "starting_structure": "a calculated one from the Alexandria database"}, "ground_state": {"method": "r²SCAN", "program": "our DFT code", "energy_above_hull_meV_per_atom": 40, "magnetic_order": "none"}, "run_times": {"this_property": ["Our DFT code, r²SCAN single point with Bader charges (14 atoms, 490 k-points): 23 s on 16 vCPUs (Intel Xeon)."]}}